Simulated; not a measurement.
{"formula": "InGa3N4", "space_group": "P-43m", "property": "large polarons", "method": {"name": "r²SCAN, by Fröhlich's model and Feynman's solution of it, from the band masses, the Born charges and the vibrations at Γ", "program": "dft", "known_error": "In our tests on six simple semiconductors and halides, the electrons' coupling lay within 20% of the value that follows from measurements in five (listed by Devreese, arXiv:cond-mat/0004497) and was half of it in CuCl (whose measured phonon we took from memory), and holes, edges of d or f bands and compounds of Pb, Bi or Po weren't tested."}, "notes": ["Spin–orbit coupling is left out. Where the edge is made of the p, d or f levels of In, it can change a mass severalfold, and the other values change with the mass.", "Masses are in electron masses, at the polar phonons' energy from each band edge, and α is the Fröhlich coupling. The model leaves out short-range forces, which can trap a carrier whatever its α.", "The remaining notes are on the crystal's structure and ground state.", "The gap in r²SCAN is typically 20 to 30% too narrow, by our tests."], "caution": "Some of these results are doubtful; see the notes after them.", "values": {"electron_frohlich_coupling": 0.335, "electron_polaron_binding_meV": 28, "electron_polaron_mass_m_e": 0.14, "hole_frohlich_coupling": 0.968, "hole_polaron_binding_meV": 83, "hole_polaron_mass_m_e": 1.5, "mean_longitudinal_polar_phonon_meV": 84}, "structure": {"cell": {"a": 4.623}, "sites": [["In", "1a", 0, 0, 0], ["Ga", "3c", 0, 0.5, 0.5], ["N", "4e", 0.2645, 0.2645, 0.2645]], "relaxed_in": "r²SCAN", "starting_structure": "a calculated one from the Alexandria database"}, "ground_state": {"method": "r²SCAN", "program": "dft", "energy_above_hull_meV_per_atom": 55, "magnetic_order": "none"}, "notes_on_the_results": {"notes": ["ε∞ is 6.15 and ε₀ is 11.0, and 1/ε∞ − 1/ε₀, as a mean over directions, is 0.0714. The longitudinal polar modes that screen most lie at about 85 meV.", "Electrons, at Γ: the conductivity mass is 0.14, and α uses ⟨√m⟩² = 0.14. Summed over the polar modes, α is 0.33, and with a mean phonon of 84 meV the length √(ħ/2mω) is 18.2 Å. The polaron is bound by 28.4 meV, and its mass is 0.14.", "Holes, at Γ: the conductivity mass is 1.3, and α uses ⟨√m⟩² = 1.1, over 3 bands. Summed over the polar modes, α is 0.97, and with a mean phonon of 84 meV the length √(ħ/2mω) is 6.3 Å. The polaron is bound by 82.8 meV, and its mass is 1.5. By direction and band, the masses run from about 0.13 to 5.2 or more, so one mass stands for them only roughly.", "With so narrow a calculated gap, ε∞ and a light band's mass can be far off, and the polarons' values with them."]}, "run_times": {"this_property": ["r²SCAN DFPT Γ-point phonons, permittivity and Born charges with their ground state (8 atoms, 256 k-points, 256-point k-mesh for the density and further k-points of its own for the field's response): 55 s on 4 vCPUs (Intel Xeon 6975P-C).", "r²SCAN single point with band energies (8 atoms, 5×5×5 k-mesh, bands at 49 k-points): 6 s on 4 vCPUs (AMD EPYC).", "Together these used 4.1 vCPU-minutes."]}}